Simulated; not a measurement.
{"property": "core-level binding energies and their shifts (XPS)", "surface": "hydroxylated monoclinic ZrO₂(001), with 7.5 bridging OH per nm²", "species": "What this step leaves on the surface.", "step": "First ligand exchange, on hydroxylated monoclinic ZrO₂(001), with 7.5 bridging OH per nm²: ZrCp(NMe₂)₃ binds at O–H and loses NMe₂ as HNMe₂", "equation": "O–H* + ZrCp(NMe₂)₃ → O–Zr(C₅H₅)(NMe₂)₂* + HNMe₂", "notation": "A star marks what is bound to the surface. Cp is cyclopentadienyl and NMe₂ is dimethylamido.", "molecules": ["ZrCp(NMe₂)₃, (cyclopentadienyl)tris(dimethylamido)zirconium", "HNMe₂, dimethylamine"], "structure_from": "r²SCAN+rVV10 in our DFT code relaxed it, after a search with a learned potential. In that functional the step's energy is -2.36 eV, where a negative one is downhill. That doesn't show that the step occurs, and the product may have lower forms.", "series": ["Core levels after a step on several surfaces: ZrCp(NMe₂)₃ binds at X–H and loses NMe₂ as HNMe₂, changing the surface", "Core levels after a step on hydroxylated monoclinic ZrO₂(001), with 7.5 bridging OH per nm²: M(C₅H₅)(NMe₂)₃ binds at O–H and loses NMe₂ as HNMe₂, changing the central atom M", "Core levels after a step on hydroxylated monoclinic ZrO₂(001), with 7.5 bridging OH per nm²: a precursor of Zr binds at O–H and loses NMe₂ as HNMe₂, changing the rest of the precursor", "Core levels after a step on hydroxylated monoclinic ZrO₂(001), with 7.5 bridging OH per nm²: ZrCp(NMe₂)₃ loses one NMe₂ after another, the first as it arrives from the gas, changing the number of ligands already lost"], "slab": "The slab was cut from the bulk crystal, with 4 trilayers, of which the lowest is held. Water was split on it, at places that were sought with the learned potential PET-MAD and ranked in r²SCAN+rVV10. Its back has the same ending, which is held too. Here its cell has 72 O, 33 Zr, 32 H, 9 C and 2 N in all, on 1.07 nm², which makes 0.93 of the added species per nm².", "definition": "A binding energy is the energy that takes one electron out of that atom's core shell, with the other electrons relaxed and the nuclei held, as in the main line of an X-ray photoelectron spectrum (XPS). It counts from the clean face's vacuum level, with the substrate's own lines held where they are on the clean face, as spectra are aligned in practice. A measured spectrum counts from the sample's Fermi level, and so lies several eV lower, so it's the distances between the lines here, the substrate's included, that compare with one. A shift is this line less the other, so that a positive one is a higher binding energy. Its initial-state part is the change in the depth of the shell's Kohn–Sham level without a hole, and its final-state part is the rest, which is negative where the hole is better screened. Satellites, multiplets and vibrations are left out.", "method": "Plane-wave PAW DFT in VASP 6.6.1, in r²SCAN, HSE06 and PBEsol, all on that one structure, with a cutoff of 450 eV, real-space projectors, Gaussian smearing of 0.05 eV, the Γ point, and the Coulomb kernel cut off across the vacuum. The PAW files are O, Zr_sv, H, C and N_GW. Each energy is the difference of two self-consistent total energies, with and without the hole (ΔSCF). The hole is spherical and has no spin, and the rest of the core is frozen. The runs have no spin. The electron leaves the slab. Our own classical correction turns the thin slab, with a hole in every cell, into a thick solid with one hole. It treats the hole as a charge in a layered dielectric (after Komsa and Pasquarello, Phys. Rev. Lett. 110, 095505, 2013), whose permittivity is the slab's own answer to a field in r²SCAN. With a hole the bands' fillings are held, with few or no empty bands, so VASP's warnings of too few bands and of their order are expected. The energy is minimised until a step gains under 3 meV, or for at most 16 steps (twice, if those still gain over 30), in PBEsol from the ground state's orbitals, and then in each other functional from the last one's. That aims at the state which grows out of the ground state, though where the hole pulls an empty level down, electrons can drift into it. Charges are Bader's, from critic2, and count the hole's own. They're only a rough guide to a shift, since a hole makes its atom's basin swell, and the border between two atoms of one element moves easily. So a species' gain of Bader electrons overstates what the hole draws from the slab, most of all where its atom is bonded to the surface. A bond here is a distance within about 0.4 Å of the sum of two covalent radii.", "scale": "The calculation gives only differences, so each functional is made to match one measured line of each element, which no shift depends on: Zr 3d5/2 at 178.8 eV from the Fermi level in zirconium (as given by the X-Ray Data Booklet), with HSE06 made to match r²SCAN on ZrCl4 gas instead; N 1s at 405.52 eV in NH3 gas (as given by Jana and Herbert, 2023); C 1s at 290.84 eV in CH4 gas (as given by Wang and Chong, 2025); O 1s at 539.9 eV in H2O gas (as given by Ozaki et al., 2016). ", "known_errors": "Our lab check was on OH, water and small molecules on oxides, half of them on TiO₂. r²SCAN missed 14 measured shifts between two lines of one element in one sample by 0.30 eV on average, or 11% of their mean size (HSE06 by 0.31 eV and PBEsol by 0.29 eV), and by 1.1 at most, and had the right sign in 14 of the 14 of 0.2 eV or more. It missed 4 distances between lines of unlike elements by 0.34 eV on average, or 0.16% (HSE06 by 0.26 eV and PBEsol by 0.53 eV), and by 0.5 at most. That met our own marks. It had no case like this one, with such a species on this sort of substrate, so these values' errors may be larger. A transition metal's own line in a compound is less sure: r²SCAN missed 6 measured shifts of Ti, Cr, Fe and Co between gases by 0.45 eV on average, or 18% (HSE06 by 0.30 eV). The scale of Zr is set in a metallic crystal, and carries over to other materials less well. On such scales r²SCAN's binding energies of gases were off from measurements by -0.1 to +0.1 eV for Sn, -1.2 to -0.3 eV for Ti, -1.1 to -0.3 eV for Cr, +0.3 to +0.4 eV for Fe and +0.2 to +0.9 eV for Co (at most 0.3%), and no other element was tested. A distance between such a line and another element's has that error too, and shifts between like compounds should be surer. On the molecules by which we chose the PAW files, r²SCAN's shifts differed on average from those of all-electron PySCF, whose whole core relaxes, by 0.05 eV for Zr (2%; 4 molecules; 0.05 eV in the final-state part alone), 0.04 eV for N (1%; 8 molecules; 0.02 eV in the final-state part alone), 0.05 eV for C (1%; 10 molecules; 0.03 eV in the final-state part alone) and 0.03 eV for O (2%; 8 molecules; 0.05 eV in the final-state part alone). In tests on a few insulators and semiconductors, a line moved by 0.03 eV on average and 0.16 at most with the holes twice as far apart, at the same coverage (21 holes, in PBEsol); by 0.03 eV on average and 0.10 at most with a thicker slab (9 holes, in PBEsol); by 0.01 eV on average and 0.08 at most with a finer k-mesh (15 holes, in PBEsol); by 0.03 eV on average and 0.13 at most with a cutoff of 600 eV and exact projectors (9 holes, in r²SCAN). Between our thin slabs of one compound, the distance of the substrate's own lines from each other varies by up to about 0.4 eV (0.7 in SrTiO₃). No shift of a surface species from a free molecule was checked against measurements, and such a one also has the error of the face's vacuum level. The lines are for this coverage, and include the field of the species in the other cells. In three PBEsol tests outside metals, a quarter of the coverage moved a line by 0.14 to 0.37 eV, or 14 to 27% of the species' change to the vacuum level. A line also depends on its structure: bonds 0.02 Å shorter moved one molecule's Hf 4f by 0.22 eV.", "substrate": {"about": "Its own lines are of a hole on one atom near the clean slab's middle, which is only 5 Å under its outermost atoms, moved by their initial-state shifts to the mean of that element's atoms there.", "binding_energy_eV": {"Zr 3d5/2": {"r²SCAN": 186.62, "HSE06": 186.68, "PBEsol": 186.25}, "O 1s": {"r²SCAN": 535.02, "HSE06": 535.05, "PBEsol": 535.13}}, "standard_deviation_of_those_atoms'_levels_in_r²SCAN_eV": {"Zr": 0.03, "O": 0.14}, "electronic_permittivity_in_the_slab's_middle_in_r²SCAN": 4.6, "change_of_the_vacuum_level_from_the_clean_face's_in_r²SCAN_eV": -0.46}, "lines": [{"line": "Zr 3d5/2", "atom": "Zr1", "which_is": "Zr in C9H17N2Zr, bonded to 2 N and 5 C, and to 3 O of the surface", "atoms_like_it_with_itself": 1, "bond_lengths_ang": {"N": [2.12, 2.26], "C": [2.59, 2.6, 2.61, 2.61, 2.63], "surface O": [2.17, 2.22, 2.36]}, "height_over_the_clean_face's_outermost_heavy_atom_ang": 1.3, "binding_energy_eV": {"r²SCAN": 186.04, "HSE06": 186.01, "PBEsol": 185.71}, "shifts": [{"from": "the substrate's own line", "eV": {"r²SCAN": -0.58, "HSE06": -0.67, "PBEsol": -0.53}, "initial-state_part_in_r²SCAN_eV": -0.32, "final-state_part_in_r²SCAN_eV": -0.26}, {"from": "free ZrCp(NMe2)3's Zr bonded to 3 N and 5 C", "eV": {"r²SCAN": 0.58, "HSE06": 0.61, "PBEsol": 0.52}, "initial-state_part_in_r²SCAN_eV": 1.55, "final-state_part_in_r²SCAN_eV": -0.97}], "in_r²SCAN": {"bader_charge_without_and_with_the_hole_e": [2.42, 2.32], "species'_gain_of_bader_electrons_with_the_hole": 0.31, "correction_for_the_hole's_images_already_included_eV": 3.47}}, {"line": "N 1s", "atom": "N2", "which_is": "N in C9H17N2Zr, bonded to 2 C and Zr, and to Zr of the surface", "atoms_like_it_with_itself": 1, "bond_lengths_ang": {"C": [1.46, 1.47], "Zr": [2.26], "surface Zr": [2.49]}, "height_over_the_clean_face's_outermost_heavy_atom_ang": 1.4, "binding_energy_eV": {"r²SCAN": 402.82, "HSE06": 402.92, "PBEsol": 402.97}, "shifts": [{"from": "free ZrCp(NMe2)3's N bonded to 2 C and Zr (the mean of 3 such atoms, at 402.79 eV in r²SCAN, which lie from 402.59 to 402.92)", "eV": {"r²SCAN": 0.03, "HSE06": 0.11, "PBEsol": -0.02}, "initial-state_part_in_r²SCAN_eV": 1.01, "final-state_part_in_r²SCAN_eV": -0.98}], "in_r²SCAN": {"bader_charge_without_and_with_the_hole_e": [-1.28, -1.21], "species'_gain_of_bader_electrons_with_the_hole": 0.22, "correction_for_the_hole's_images_already_included_eV": 3.42}}, {"line": "C 1s", "atom": "C3", "which_is": "C in C9H17N2Zr, bonded to 3 H and N", "atoms_like_it_with_itself": 2, "bond_lengths_ang": {"H": [1.08, 1.1, 1.11], "N": [1.45]}, "height_over_the_clean_face's_outermost_heavy_atom_ang": 1.5, "binding_energy_eV": {"r²SCAN": 289.78, "HSE06": 289.8, "PBEsol": 289.75}, "shifts": [{"from": "free ZrCp(NMe2)3's C bonded to 3 H and N", "eV": {"r²SCAN": -1.03, "HSE06": -1.0, "PBEsol": -1.05}, "initial-state_part_in_r²SCAN_eV": 0.22, "final-state_part_in_r²SCAN_eV": -1.25}], "in_r²SCAN": {"bader_charge_without_and_with_the_hole_e": [0.37, -0.79], "species'_gain_of_bader_electrons_with_the_hole": 0.13, "correction_for_the_hole's_images_already_included_eV": 3.42}}, {"line": "C 1s", "atom": "C4", "which_is": "C in C9H17N2Zr, bonded to 3 H and N", "atoms_like_it_with_itself": 2, "bond_lengths_ang": {"H": [1.09, 1.1, 1.1], "N": [1.47]}, "height_over_the_clean_face's_outermost_heavy_atom_ang": 2.4, "binding_energy_eV": {"r²SCAN": 290.39, "HSE06": 290.43, "PBEsol": 290.34}, "shifts": [{"from": "free ZrCp(NMe2)3's C bonded to 3 H and N", "eV": {"r²SCAN": -0.42, "HSE06": -0.37, "PBEsol": -0.46}, "initial-state_part_in_r²SCAN_eV": 0.68, "final-state_part_in_r²SCAN_eV": -1.1}], "in_r²SCAN": {"bader_charge_without_and_with_the_hole_e": [0.32, -0.81], "species'_gain_of_bader_electrons_with_the_hole": 0.16, "correction_for_the_hole's_images_already_included_eV": 3.5}}, {"line": "N 1s", "atom": "N5", "which_is": "N in C9H17N2Zr, bonded to 2 C and Zr", "atoms_like_it_with_itself": 1, "bond_lengths_ang": {"C": [1.45, 1.45], "Zr": [2.12]}, "height_over_the_clean_face's_outermost_heavy_atom_ang": 2.0, "binding_energy_eV": {"r²SCAN": 402.24, "HSE06": 402.26, "PBEsol": 402.44}, "shifts": [{"from": "free ZrCp(NMe2)3's N bonded to 2 C and Zr (the mean of 3 such atoms, at 402.79 eV in r²SCAN, which lie from 402.59 to 402.92)", "eV": {"r²SCAN": -0.55, "HSE06": -0.55, "PBEsol": -0.55}, "initial-state_part_in_r²SCAN_eV": 0.57, "final-state_part_in_r²SCAN_eV": -1.12}], "in_r²SCAN": {"bader_charge_without_and_with_the_hole_e": [-1.24, -1.2], "species'_gain_of_bader_electrons_with_the_hole": 0.18, "correction_for_the_hole's_images_already_included_eV": 3.47}}, {"line": "C 1s", "atom": "C6", "which_is": "C in C9H17N2Zr, bonded to H, 2 C and Zr", "atoms_like_it_with_itself": 5, "bond_lengths_ang": {"H": [1.08], "C": [1.41, 1.41], "Zr": [2.61]}, "height_over_the_clean_face's_outermost_heavy_atom_ang": 3.6, "binding_energy_eV": {"r²SCAN": 289.49, "HSE06": 289.6, "PBEsol": 289.54}, "shifts": [{"from": "free ZrCp(NMe2)3's C bonded to H, 2 C and Zr", "eV": {"r²SCAN": -0.35, "HSE06": -0.35, "PBEsol": -0.35}, "initial-state_part_in_r²SCAN_eV": 0.57, "final-state_part_in_r²SCAN_eV": -0.92}], "in_r²SCAN": {"bader_charge_without_and_with_the_hole_e": [-0.1, -1.29], "species'_gain_of_bader_electrons_with_the_hole": 0.18, "range_of_the_like_atoms'_initial-state_shifts_from_this_one_eV": [-0.02, 0.09], "correction_for_the_hole's_images_already_included_eV": 3.62}}, {"line": "O 1s", "atom": "O7", "which_is": "surface O bonded to H and 2 Zr, and to Zr of the species", "atoms_like_it_with_itself": 1, "bond_lengths_ang": {"H": [0.96], "Zr": [2.19, 2.34], "species Zr": [2.22]}, "height_over_the_clean_face's_outermost_heavy_atom_ang": 0.0, "binding_energy_eV": {"r²SCAN": 536.97, "HSE06": 537.02, "PBEsol": 536.95}, "shifts": [{"from": "the substrate's own line", "eV": {"r²SCAN": 1.95, "HSE06": 1.97, "PBEsol": 1.82}, "initial-state_part_in_r²SCAN_eV": 0.96, "final-state_part_in_r²SCAN_eV": 0.99}], "in_r²SCAN": {"bader_charge_without_and_with_the_hole_e": [-1.37, -0.88], "correction_for_the_hole's_images_already_included_eV": 3.26}}, {"line": "Zr 3d5/2", "atom": "Zr8", "which_is": "surface Zr bonded to 6 O, and to N of the species", "atoms_like_it_with_itself": 1, "bond_lengths_ang": {"O": [2.03, 2.07, 2.15, 2.17, 2.18, 2.46], "species N": [2.49]}, "height_over_the_clean_face's_outermost_heavy_atom_ang": -1.0, "binding_energy_eV": {"r²SCAN": 186.53, "HSE06": 186.6, "PBEsol": 186.16}, "shifts": [{"from": "the substrate's own line", "eV": {"r²SCAN": -0.09, "HSE06": -0.08, "PBEsol": -0.09}, "initial-state_part_in_r²SCAN_eV": -0.08, "final-state_part_in_r²SCAN_eV": -0.01}], "in_r²SCAN": {"bader_charge_without_and_with_the_hole_e": [2.65, 2.66], "correction_for_the_hole's_images_already_included_eV": 3.18}}, {"line": "O 1s", "atom": "O9", "which_is": "surface O bonded to 2 Zr, and to Zr of the species", "atoms_like_it_with_itself": 2, "bond_lengths_ang": {"Zr": [2.05, 2.17], "species Zr": [2.17]}, "height_over_the_clean_face's_outermost_heavy_atom_ang": -0.6, "binding_energy_eV": {"r²SCAN": 534.61, "HSE06": 534.6, "PBEsol": 534.74}, "shifts": [{"from": "the substrate's own line", "eV": {"r²SCAN": -0.42, "HSE06": -0.44, "PBEsol": -0.39}, "initial-state_part_in_r²SCAN_eV": -0.43, "final-state_part_in_r²SCAN_eV": 0.01}], "in_r²SCAN": {"bader_charge_without_and_with_the_hole_e": [-1.31, -0.81], "range_of_the_like_atoms'_initial-state_shifts_from_this_one_eV": [0.0, 0.22], "correction_for_the_hole's_images_already_included_eV": 3.23}}], "agreement_of_the_functionals": {"shifts_whose_sign_they_agree_on": 8, "shifts_whose_sign_they_disagree_on": 0, "other_shifts_within_0.1_eV_of_zero_in_one_or_more": 2, "their_mean_span": "0.07 eV, or 12% of the shifts' mean size"}, "clean_face's_top_atoms'_binding_energies_in_r²SCAN_eV": ["O bonded to H and 2 Zr, 0.0 Å deep: 536.23", "Zr bonded to 6 O, 1.2 Å deep: 186.58", "Zr bonded to 7 O, 1.5 Å deep: 186.75", "O bonded to 2 Zr, 0.3 Å deep: 534.55", "O bonded to 3 Zr, 1.8 Å deep: 534.93", "O bonded to 4 Zr, 2.6 Å deep: 535.42", "O bonded to H and 2 Zr, 0.7 Å deep: 536.41"], "structure": {"about": "In Å, with z along the outward normal. The atoms with lines are numbered, and the rest of the species and the slab's nearest atoms follow.", "cell_ang": [[10.255, 0.0, 0.0], [0.0, 10.464, 0.0], [0.0, 0.0, 26.0]], "atoms": ["Zr1 0.00 0.00 0.00", "N2 -2.02 1.01 0.08", "C3 -1.63 -2.70 0.22", "C4 -2.89 0.38 1.08", "N5 -0.48 -1.95 0.68", "C6 0.26 1.24 2.28", "O7 1.54 -0.97 -1.27", "Zr8 -2.75 0.58 -2.27", "O9 -0.95 -0.57 -1.87", "C 1.04 1.96 1.35", "C 2.12 1.13 0.98", "C 2.00 -0.09 1.67", "C 0.85 -0.02 2.48", "H 0.83 2.94 0.96", "H 2.92 1.39 0.30", "H 2.69 -0.92 1.60", "H 0.47 -0.79 3.13", "H -0.64 1.59 2.78", "C -2.06 2.44 0.39", "H -2.81 -0.71 1.06", "H -2.62 0.70 2.09", "H -3.93 0.68 0.92", "H -1.64 2.67 1.37", "H -1.51 3.03 -0.34", "H -3.11 2.76 0.44", "C 0.29 -2.86 1.51", "H -2.30 -2.96 1.06", "H -1.32 -3.67 -0.21", "H -2.21 -2.16 -0.52", "H -0.29 -3.18 2.39", "H 0.54 -3.77 0.94", "H 1.22 -2.44 1.87", "H 2.11 -1.66 -0.92", "H -3.14 3.66 -0.91", "H -4.15 -0.96 -0.40", "O -4.34 1.65 -1.59", "Zr 0.12 -2.07 -2.77", "O -1.60 2.15 -3.00", "O -3.79 -1.02 -1.29", "H -0.41 5.42 -1.54", "O -3.40 -0.85 -3.77", "Zr 2.28 0.61 -2.59", "O 0.82 1.56 -1.57", "H 2.10 3.62 -0.98", "O -3.74 4.27 -1.34", "O -1.03 4.80 -1.97", "O -3.90 1.71 -4.13", "O 0.94 -3.54 -1.61", "O 1.67 -0.87 -3.87", "O 1.42 4.21 -1.32", "O 4.07 -0.37 -1.99", "O -4.30 -3.59 -1.63", "O -1.58 -3.15 -3.11", "H 4.73 0.33 -1.74", "O -0.66 -1.29 -4.68", "Zr 0.16 3.15 -2.79"]}, "run_times": ["the ground state of a slab in VASP, in PBEsol and then r²SCAN and then HSE06, with its answer to a field (148 atoms): 2,395 s on 16 vCPUs (Intel Xeon).", "a core hole of a slab in VASP, in PBEsol and then r²SCAN and then HSE06, 9 runs (148 atoms): 1,093 to 1,979 s each on 16 vCPUs (AMD EPYC, Intel Xeon)."]}